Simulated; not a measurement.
{"formula": "C20H28Cu3N4O16", "space_group": "P-1", "property": "surface energy and band edges", "of": {"face": "(0 0 1)", "terminations": ["HO, with CH at 0.14 Å beneath it as cut", "H, with O at 0.63 Å beneath it as cut"]}, "method": {"name": "r²SCAN+rVV10 on a slab", "program": "dft"}, "notes": ["The cut parts a slightly buckled plane of atoms, and a face that ends in the whole plane can have very different values.", "The cut breaks 3.1 Cu–O (1.96 to 2.33 Å) and 1.5 C–C (1.55 Å) bonds per nm², besides 3.1 H···O (1.91 to 2.07 Å) hydrogen bonds, for the two new faces together.", "The slab's two sides differ, so its energy and stress are their means, and any pair of numbers is in the order of the terminations.", "The slab is bare and stoichiometric. A learned potential (PET-OMat) chose its cut and starting positions, from which r²SCAN+rVV10 relaxed it, with its middle held.", "The remaining notes are on the crystal's structure and ground state.", "r²SCAN binds monovalent Cu in oxides too weakly against divalent Cu and the metal, by about 0.1 eV for each Cu atom in our test against measurement. So it makes Cu₂O unstable against CuO and Cu, though the real one is stable.", "Without a U, the gap in r²SCAN+rVV10 of a compound with moments on an open d shell can be several times too narrow.", "r²SCAN+rVV10 can choose the wrong magnetic order, or give one to a crystal that really has none."], "caution": "Some of these results are doubtful; see the notes after them.", "structure": {"cell": {"a": 7.559, "b": 8.784, "c": 10.204, "alpha": 98.8, "beta": 90.23, "gamma": 100.88}, "sites": [["N", "2i", 0.0003, 0.5928, 0.314], ["N", "2i", 0.3706, 0.7645, 0.3137], ["H", "2i", 0.0278, 0.1874, 0.7319], ["H", "2i", 0.0627, 0.452, 0.7764], ["H", "2i", 0.0695, 0.4757, 0.6237], ["H", "2i", 0.1003, 0.9536, 0.5026], ["H", "2i", 0.1501, 0.2441, 0.5939], ["H", "2i", 0.1536, 0.7737, 0.5251], ["H", "2i", 0.265, 0.0373, 0.8136], ["H", "2i", 0.2802, 0.5375, 0.9549], ["H", "2i", 0.2848, 0.7941, 0.966], ["H", "2i", 0.3192, 0.1339, 0.4172], ["H", "2i", 0.3752, 0.9336, 0.0724], ["H", "2i", 0.3685, 0.5785, 0.8216], ["H", "2i", 0.3947, 0.8103, 0.7041], ["H", "2i", 0.4276, 0.3074, 0.8021], ["Cu", "1a", 0, 0, 0], ["Cu", "2i", 0.2484, 0.5449, 0.3152], ["C", "2i", 0.0225, 0.2438, 0.6443], ["C", "2i", 0.1034, 0.2328, 0.2053], ["C", "2i", 0.1328, 0.8456, 0.45], ["C", "2i", 0.1667, 0.3012, 0.0783], ["C", "2i", 0.3011, 0.8849, 0.3764], ["C", "2i", 0.3873, 0.0554, 0.7598], ["C", "2i", 0.3817, 0.0396, 0.3693], ["C", "2i", 0.444, 0.524, 0.5612], ["C", "2i", 0.4607, 0.9299, 0.6989], ["C", "2i", 0.4771, 0.2062, 0.753], ["O", "2i", 0.0295, 0.0899, 0.1887], ["O", "2i", 0.1312, 0.2071, 0.9708], ["O", "2i", 0.1292, 0.3199, 0.3155], ["O", "2i", 0.2465, 0.4405, 0.0908], ["O", "2i", 0.2764, 0.6015, 0.8842], ["O", "2i", 0.2764, 0.9007, 0.0081], ["O", "2i", 0.2971, 0.5613, 0.5405], ["O", "2i", 0.4883, 0.4777, 0.3253]], "relaxed_in": "r²SCAN+rVV10", "starting_structure": "a measured one from the Crystallography Open Database", "slab": {"atoms": 213, "thickness_A": 30.2, "surface_cell": {"a": 7.56, "b": 8.78, "gamma": 100.9}}}, "values": {"mean_surface_energy_J_per_m2": null, "ionisation_energy_eV": null, "electron_affinity_eV": null}, "ground_state": {"method": "r²SCAN+rVV10", "program": "dft", "energy_above_hull_meV_per_atom": 167, "magnetic_order": "ferrimagnetic", "kind_of_order_is_decided_in_this_method": false}, "notes_on_the_results": {"notes": ["Those differ slightly, which adds to the error of any difference between the runs, and can by itself fail a check.", "More than 3.5 Å below the face, neighbouring atoms move 0.9 Å against each other as the slab relaxes, so it may no longer be a piece of this crystal. So its figures are unreliable, and none is given as a value.", "The remaining notes are on the crystal's structure and ground state.", "The magnetic order is undecided, since the lowest states are too close to rank with confidence."], "on_the_method": {"known_error": "None applies, since it gives no value."}}, "run_times": {"this_property": ["The learned potential PET-OMat, first guess at the structure, which DFT may not use (71 atoms): 36 s on 4 vCPUs (AMD EPYC).", "The learned potential PET-OMat, screening and relaxations of candidate slabs, 8 runs: from 8 s (at most 96 atoms) to 26 min (at most 200 atoms, 9 faces) on 16 vCPUs (AMD EPYC), summing to 55 min.", "r²SCAN+rVV10 relaxation in a fixed cell, 3 runs (spin-polarised, cell with vacuum): from 5.8 min (142 atoms, 4 k-points, 16 steps) to 44 min (213 atoms, 9 k-points, 23 steps) on 16 vCPUs (Intel Xeon), summing to 56 min.", "r²SCAN+rVV10 single point, 14 runs (spin-polarised): from 18 s (71 atoms, 16 k-points) to 12 min (213 atoms, 16 k-points, cell with vacuum) on 16 vCPUs, summing to 39 min.", "r²SCAN+rVV10 single point, 2 runs (213 atoms, 42 k-points, spin-polarised, cell with vacuum): 7.7 to 27 min each on 32 vCPUs.", "r²SCAN+rVV10 relaxation in a fixed cell (142 atoms, 6 k-points, spin-polarised, cell with vacuum, 40 steps): 2.2 h on 16 vCPUs (Intel Xeon).", "r²SCAN+rVV10 single point with band energies, 2 runs (spin-polarised): 20 s (71 atoms, 12 k-points, bands at 1 k-point) and 8.3 min (213 atoms, 16 k-points, bands at 20 k-points, cell with vacuum) on 16 vCPUs.", "HSE06 single point with band energies (71 atoms, 12 k-points, bands at 5 k-points, spin-polarised): 1.7 min on 32 vCPUs (Intel Xeon).", "Together these used 98 vCPU-hours.", "These runs were for 6 cuts of its faces together."]}}